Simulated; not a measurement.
{"formula": "CoFeAlS4", "space_group": "P4_122", "property": "band gap", "method": {"name": "HSE06, without phonons or spin–orbit coupling", "program": "dft", "known_error": "In our tests on 44 magnetic insulators of 3d metals, HSE06 missed the measured gap, mostly an edge of absorption, by 0.7 eV on average, and was usually too wide."}, "notes": ["Whether the gap is direct is judged in the zone of the magnetic cell, which is twice as large as the crystal's primitive cell and folds its bands.", "If this gap lies between the filled and the empty d levels of Co, HSE06 may overstate it, since in pyrite it sets such levels over 1 eV farther apart than GW does (Zhang and Jiang, 2021, Front. Chem. 9, 747972).", "HSE06 can open a false gap in a magnetic chalcogenide, pnictide or intermetallic compound of V, Cr, Fe, Co or Ni that is really a metal, or make a real gap far too wide: in one of our tests three times the measured one.", "The remaining notes are on the crystal's structure and ground state.", "r²SCAN's large moments can open a gap in a chalcogenide or pnictide of Fe, Co or Ni that is really a metal, as FeSe is, though a real gap may also be over twice as wide.", "r²SCAN can choose the wrong magnetic order, or give one to a crystal that really has none."], "structure": {"cell": {"a": 6.932, "c": 9.69}, "sites": [["Co", "4a", 0, 0.244, 0], ["Fe", "4c", 0.2494, 0.2494, 0.375], ["Al", "4b", 0.5, 0.2419, 0], ["S", "8d", 0.0182, 0.2363, 0.7643], ["S", "8d", 0.2403, 0.4728, 0.996]], "relaxed_in": "r²SCAN", "starting_structure": "a calculated one from the Open Quantum Materials Database"}, "values": {"band_gap_eV": 2.09, "gap_type": "indirect", "least_direct_gap_eV": 2.16}, "ground_state": {"method": "r²SCAN", "program": "dft", "energy_above_hull_meV_per_atom": 15, "band_gap_eV": 0.45, "magnetic_order": "antiferromagnetic"}, "run_times": {"this_property": ["HSE06 single point with band energies (56 atoms, 8 k-points, bands at 6 k-points, spin-polarised): 4.5 min on 32 vCPUs (AMD EPYC)."]}}